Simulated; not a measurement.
{"formula": "Zn2TeSe", "space_group": "P-4m2", "property": "point defect", "of": {"defect": "Se vacancy"}, "method": {"name": "HSE06 supercell at one k-point, with the atoms held where r²SCAN+rVV10 left them after a search in PBEsol, and corrected for its size", "program": "VASP 6.6.1, with our DFT code for the band gap and the permittivities, and pydefect 0.10.1 for the correction", "known_error": "Seven anion vacancies' levels were 0.5 eV from measured ones on average."}, "notes": ["Charges from +2 to 0 were calculated, in a supercell of 48 atoms whose images lie 11.0 Å apart. There, at one mean-value k-point, away from Γ, VASP relaxed seven defect structures with PBEsol, and then, with r²SCAN+rVV10, the best at each charge that the defect held. A relaxation stops, often at its first step in the second functional, once it is predicted to gain under 4 meV more in the first or 8 meV in the second, and that gain is counted. One that runs out of steps may have up to 50 meV left. The size correction (after Kumagai and Oba) uses a static permittivity of 9.9 to 10.1 by axis.", "The remaining notes are on the crystal's structure and ground state.", "The gap in r²SCAN+rVV10 is typically 20 to 30% too narrow, by our tests.", "With spin–orbit coupling a gap in r²SCAN+rVV10 is usually too narrow, so it needn't be nearer the real one than the gap without."], "caution": "Some of these results are doubtful; see the notes after them.", "values": {"host_band_gap_eV": 1.99, "stable_charges": null, "transition_levels": [{"charges": "+2/0", "above_valence_band_eV": 1.07, "below_conduction_band_eV": 0.92}]}, "structure": {"cell": {"a": 4.152, "c": 5.847}, "sites": [["Zn", "2g", 0, 0.5, 0.2686], ["Te", "1a", 0, 0, 0], ["Se", "1c", 0.5, 0.5, 0.5]], "relaxed_in": "r²SCAN+rVV10", "starting_structure": "an ordered model of a disordered alloy, made by putting other elements into a structure from the Materials Project or the Crystallography Open Database and relaxing it with the learned potential PET-OMat"}, "ground_state": {"method": "r²SCAN+rVV10", "program": "our DFT code", "energy_above_hull_meV_per_atom": 25, "magnetic_order": "none"}, "repeats": [{"of": "the study of a defect in HSE06", "report": ["Where the record gives no value, any figure that this repeat has for it isn't a value either.", "Our DFT code repeated one HSE06 run for each charge that counts, on the structure that was picked from VASP's runs, with its own PAW files. Counting from the valence-band top, it has (+2/0) at 1.06 eV (1.07 eV). VASP's values are in brackets. The gap, the step from the supercell's k-point to the true valence-band top and the permittivity weren't repeated. Our DFT code's orbitals weren't examined, so VASP's runs decide which states count.", "VASP finds no acceptor level, and the states that our DFT code repeated give none.", "The repeat doesn't remove any doubt that the notes give."], "run_times": {"this_calculation": ["Our DFT code, HSE06 single point, 4 runs (1 k-point): from 59 s (47 atoms) to 2.0 min (47 atoms, spin-polarised, charged cell) on 16 vCPUs (AMD EPYC), summing to 5.1 min.", "pydefect, finite-size charge corrections, 2 runs: 2 s each on 4 vCPUs (Intel Xeon).", "Our DFT code, r²SCAN+rVV10 single point with band energies (4 atoms, 245 k-points, bands at 26 k-points): 8 s on 4 vCPUs (AMD EPYC).", "Together these used 83 vCPU-minutes."]}}], "notes_on_the_results": {"notes": ["VASP then ran HSE06 on three of the defect's structures and on the perfect cell, with the atoms held. Those are the states that were stable in r²SCAN or might become so, and the hybrid hasn't tested any other charge. The valence-band top is the perfect cell's highest level, moved by r²SCAN's step from its k-point to the true top, and the gap of 2.0 eV is HSE06's by our DFT code. These values leave out spin–orbit coupling, which narrows the ground state's gap by 0.23 eV.", "The study in r²SCAN has these doubts. A separate search, for the crystal's doping limits, found this defect lower, with a formation energy at the valence-band top of 5.51 eV at a charge of −2. So which charges are stable isn't settled, nor is any level or energy that this undercuts. With the Fermi level at the conduction-band bottom, Te on Se's site and a distant vacancy of Te together cost 1.1 eV less, so there this vacancy may turn into such a pair. The hybrid ran only on its structures, so a level beside a charge of −2 isn't settled here either.", "As the Fermi level rises through the gap, the defect's charge seems to go from +2 to 0. (+2/0) lies 1.07 eV above the valence-band top and 0.92 eV below the conduction-band bottom. It takes more than one electron at once (negative U), and there the charge +1 lies 0.53 eV higher. No negative state was found to be stable in the gap.", "Counting from the valence-band top, the study from r²SCAN+rVV10's energies, in the same gap, has (+2/0) at 0.93 eV.", "At a charge of +2, its 4 nearest Zn (at first 2.48 Å away) move about 0.7 Å outwards. At a charge of 0, its 4 nearest Zn (at first 2.48 Å away) move by up to 0.6 Å outwards and 0.7 Å inwards.", "No run was made at a negative charge, since the search stops where PBEsol shows no level of the defect's own for more electrons, so such a state isn't ruled out.", "The remaining notes are on the crystal's structure and ground state.", "Another structure of this formula, one from Alexandria in space group I-42d, lies 11 meV per atom below the crystal."]}, "run_times": {"this_property": ["Our DFT code, r²SCAN single point, 2 runs (4 atoms): 8 s (96 k-points) and 14 s (392 k-points) on 4 vCPUs (Intel Xeon).", "Our DFT code, r²SCAN single point with band energies, 3 runs (4 atoms): from 7 s (96 k-points, bands at 3 k-points) to 19 s (96 k-points, bands at 78 k-points) on 4 vCPUs (Intel Xeon), summing to 35 s.", "Our DFT code, HSE06 single point with band energies (4 atoms, 108 k-points, bands at 1 k-point): 13 s on 16 vCPUs (AMD EPYC).", "Our DFT code, r²SCAN DFPT Γ-point phonons, permittivity and Born charges with their ground state (4 atoms, 150 k-points, 968-point k-mesh for the density and further k-points of its own for the field's response): 1.9 min on 4 vCPUs (Intel Xeon).", "pydefect, finite-size charge corrections, 8 runs: 2 to 3 s each on 4 vCPUs, summing to 20 s.", "Its runs, timed or not, include those on the perfect crystal, and the semilocal search for the defect's structures."]}}